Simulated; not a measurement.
{"property": "how strain changes a hop's barrier", "host": "orthorhombic NiSi", "formula": "NiSi", "defect": "Mn on a site of Ni paired with a vacancy of Ni", "symbol": "Mn_Ni–v_Ni", "method": "Plane-wave PAW DFT, in a supercell of 96 sites with 4×4×4 k-points, Methfessel–Paxton smearing of 0.2 eV and the defect's own symmetry, at 0 K and without vibrations, dispersion or spin–orbit coupling. The starts are the lowest form and the highest saddle of the lowest path for long-range travel that a search with elastic bands had found in r²SCAN, without strain and with an older build. That path keeps the vacancy within 4.3 Å of the guest. PBEsol relaxed the atoms to 0.005 eV/Å without strain, and to 0.01 at each strain of the series. The saddle, to twice those forces, came from a minimum-mode search on 2×2×2 k-points that tested its curvature and order once but not its ends, and was mostly followed by relaxations across that mode and our own Newton steps along it. r²SCAN and RPBE each moved the atoms again, without strain. Each method has its own lattice and elastic constants, and its cutoff's middle is 390 eV in PBEsol, 570 eV in r²SCAN and 390 eV in RPBE. Each relaxed cell was searched for lower electronic states of that symmetry. A strained one starts from the unstrained structure and magnetic order, so another form may come lower under strain. Dipoles come from the stress less the perfect supercell's, averaged over the defect's own symmetry.", "known_error": "This kind missed its check against measurements. The main methods missed five measured migration volumes, all small and four of them in metals, by 93% of their mean size on average, and one in its sign. PBEsol came within 15% on average of ten activation volumes of diffusion in Cu, Ag, Au and Al, but those are mostly the vacancy's formation. Five interstitials' anisotropies at rest in bcc metals came within 4% on average, though four were measured only as one range. No compound or saddle's anisotropy was checked. The k-mesh suits the barrier and the migration volume, in which its error mostly cancels, but is coarse for each state's own relaxation volume and dipole. ", "definitions": "Strain and stress are positive in tension. The conventional cell's a lies along x and its b in the plane of x and y, and tensors are listed as xx, yy, zz, yz, xz and xy. The elastic dipole is minus the formation energy's slope in the strain, with the atoms' chemical potentials fixed. The relaxation volume is that energy's slope in the pressure, where 1 Å³ is 6.24 meV/GPa. It's the crystal's change of volume at a fixed number of sites. An atom's listed neighbours are only its nearest, and may leave out bonds that are over about a tenth longer. So these volumes and the series leave out the new site that a vacancy's atom may take elsewhere, which its formation volume and enthalpy would include. The barrier is the saddle's energy over the lowest form's, which needn't lie beside it, and leaves out the defect's formation. The migration dipole is the saddle's less the mean over the lowest form's orientations, and a positive migration volume means that pressure raises the barrier. Under biaxial strain the crystal is a film on the named plane with a free face, and under uniaxial stress a bar along the named direction with free sides, both by linear elasticity.", "notes": ["In this host the slopes under biaxial strain or uniaxial stress depend on the k-mesh, and are rough. In four repeats on a finer k-mesh in this host, a slope under biaxial strain or uniaxial stress moved by 12 to 43% of its record's largest.", "Another form lay within 0.15 eV of the lowest, and could fall below it under strain.", "Another path's top lay within 0.15 eV of this saddle, and could come lower under strain.", "At a biaxial strain of -2% in PBEsol, the lowest form may have changed its form, as its spin moved.", "At a biaxial strain of -2% in PBEsol, the saddle may have changed its form, as an atom moved 0.23 Å and its spin moved.", "At a biaxial strain of -1% in PBEsol, the saddle may have changed its form, as its spin moved.", "At a biaxial strain of +2% in PBEsol, the saddle may have changed its form, as an atom moved 0.18 Å and its spin moved."], "host_crystal": {"space_group": "Pnma", "a_b_c_Å": {"PBEsol": [5.099, 3.359, 5.511], "r²SCAN": [5.111, 3.345, 5.568], "RPBE": [5.213, 3.378, 5.667]}, "volume_per_atom_Å3": {"PBEsol": 11.8, "r²SCAN": 11.9, "RPBE": 12.48}, "bulk_modulus_GPa": {"PBEsol": 182, "r²SCAN": 179, "RPBE": 156}, "elastic_constants_in_PBEsol_GPa": {"C11": 294, "C12": 178, "C13": 100, "C22": 244, "C23": 165, "C33": 246, "C44": 119, "C55": 142, "C66": 141}}, "lowest_form": {"structure_in_PBEsol": {"point_group_within_0.04_Å": "1", "in_words": "One Mn has 6 Si at 2.24 to 2.37 Å, and lies on a site of Ni, which in the perfect crystal has 6 neighbours at a mean 2.33 Å. A site of Ni, which in the perfect crystal has 6 neighbours at a mean 2.33 Å, is empty, with 6 Si at 2.08 to 2.33 Å from its middle. The largest moments, in μB, are 0.78 on Mn.", "nearest_atoms_Å": ["Mn -1.22 -0.84 1.35", "Si 2.75 0.84 -2.74", "Si 2.15 2.38 -0.16", "Si 2.17 -0.73 -0.18", "Si -2.92 -0.85 -0.10", "Si 0.35 0.83 0.74", "Si -2.20 -2.48 2.65", "Si -2.20 0.80 2.65", "Si -0.35 -0.80 -1.81", "Si -0.41 -0.84 3.54", "Si -0.34 2.49 -1.88", "Si 0.34 -2.52 0.87"]}, "change_in_the_cell's_moment_μB": {"PBEsol": 0.8, "r²SCAN": 1.6, "RPBE": 1.1}, "guest's_moment_μB": {"PBEsol": 0.8, "r²SCAN": 1.7, "RPBE": 1.1}, "Bader_charges_and_volumes_in_PBEsol": "Mn -0.12 e and 11.3 Å³; the perfect host's Ni -0.57 e and 12.2 Å³; the perfect host's Si +0.57 e and 11.4 Å³", "elastic_dipole_eV": {"PBEsol": [-4.5, -7.5, -1.8, -0.1, 0.3, 0.1], "r²SCAN": [-3.2, -5.8, 0.0, -0.1, 0.0, 0.1], "RPBE": [-4.0, -7.3, -1.1, -0.2, 0.1, 0.1]}, "relaxation_volume_Å3": {"PBEsol": -3.2, "r²SCAN": -2.1, "RPBE": -3.5}}, "saddle": {"structure_in_PBEsol": {"point_group_within_0.04_Å": "1", "in_words": "One Mn has 6 Si at 2.25 to 2.35 Å, and lies on a site of Ni, which in the perfect crystal has 6 neighbours at a mean 2.33 Å. One Ni lies between the sites, with 4 Si at 2.15 to 2.33 Å. A site of Ni, which in the perfect crystal has 6 neighbours at a mean 2.33 Å, is empty, with 5 Si at 2.24 to 2.43 Å and 1 Si at 2.75 Å from its middle. A site of Ni, which in the perfect crystal has 6 neighbours at a mean 2.33 Å, is empty, with 4 Si at 2.04 to 2.23 Å, 1 Si at 2.53 Å and 1 Si at 3.09 Å from its middle. The host's other largest moves are Si by 0.75 Å and Si by 0.30 Å. The largest moments, in μB, are 0.44 on Mn.", "nearest_atoms_Å": ["Mn 1.06 2.46 -0.15", "Ni -0.56 -0.66 -0.24", "Si -2.30 -2.33 -0.66", "Si -3.08 -0.91 1.99", "Si -0.57 -0.93 -2.38", "Si -2.44 0.64 -0.67", "Si -0.03 -2.47 1.06", "Si -0.63 2.51 -1.63", "Si 0.12 0.91 1.22", "Si 2.53 0.74 -0.61", "Si 1.84 -0.90 2.01", "Si 0.06 4.08 1.12", "Si 1.89 2.49 2.04", "Si 2.58 -2.54 -0.65", "Si 2.63 4.11 -0.69"]}, "change_in_the_cell's_moment_μB": {"PBEsol": 0.4, "r²SCAN": 1.2, "RPBE": 0.8}, "guest's_moment_μB": {"PBEsol": 0.4, "r²SCAN": 1.4, "RPBE": 0.9}, "Bader_charges_and_volumes_in_PBEsol": "Mn -0.20 e and 11.4 Å³; Ni -0.67 e and 14.4 Å³", "elastic_dipole_eV": {"PBEsol": [-3.9, -1.0, 3.7, 0.8, 1.3, 0.3], "r²SCAN": [-3.1, -0.3, 5.8, 1.3, 0.0, 0.3], "RPBE": [-3.4, -1.9, 4.7, 1.0, 0.6, 0.4]}, "relaxation_volume_Å3": {"PBEsol": 0.2, "r²SCAN": 1.4, "RPBE": 0.5}}, "hop": {"largest_moves_between_its_ends": "Ni by (2.6, 0.0, -0.7) Å", "barrier_eV": {"PBEsol": 2.39, "r²SCAN": 2.5, "RPBE": 2.22}, "migration_dipole_eV": {"PBEsol": [0.5, 6.5, 5.5, 0.8, 1.3, 0.3], "r²SCAN": [0.1, 5.5, 5.8, 1.3, 0.0, 0.3], "RPBE": [0.6, 5.4, 5.7, 1.0, 0.6, 0.4]}, "migration_volume_Å3": {"PBEsol": 3.4, "r²SCAN": 3.4, "RPBE": 4.1}, "slopes_of_the_barrier": {"meV_per_%_of_biaxial_strain": {"(0 0 1)": {"PBEsol": -11, "r²SCAN": 1, "RPBE": -2}}}, "classical_rates_with_an_assumed_prefactor_of_1e13_per_s": {"at_400_°C": {"log10_of_hops_per_s": {"PBEsol": -4.9, "r²SCAN": -5.7, "RPBE": -3.6}, "factor_at_1_GPa_of_pressure": {"PBEsol": 0.69, "r²SCAN": 0.69, "RPBE": 0.65}, "range_of_the_methods_in_decades": 2.1}}}, "agreement_of_the_methods": "Each of the defect's volumes and slopes has 3 methods. Of the 5 that aren't close to zero, they differ on the sign of 1 (the biaxial slope for the barrier on (0 0 1)), and their range is a median 42% of the largest size. With PBEsol on 6×6×6 k-points, the migration volume is 3.5 Å³ against 3.4, which differs by 1% of the host's volume per atom. Its dipole's components change by up to 0.3 eV and its principal values by 0.2, of at most 7.1. The barrier there is 2.39 eV again.", "series_in_PBEsol": {"hydrostatic_pressure": {"volume_change_%": [-1.5, 0.0, 1.5], "pressure_GPa": [2.82, 0.0, -2.63], "lowest_form": {"mean_distance_from_Mn_to_its_6_nearest_Si_Å": [2.308, 2.317, 2.326], "mean_distance_from_an_empty_site_of_Ni_to_its_neighbours_Å": [2.203, 2.221, 2.239]}, "saddle": {"mean_distance_from_Mn_to_its_6_nearest_Si_Å": [2.29, 2.3, 2.31], "mean_distance_from_an_empty_site_of_Ni_to_its_neighbours_less_any_that_has_left_its_site_Å": [2.359, 2.373, 2.386]}, "barrier_eV": [2.445, 2.387, 2.329]}, "biaxial_strain_on_(0 0 1)": {"strain_%": [-2.0, -1.0, 0.0, 1.0, 2.0], "stress_GPa": [-6.68, -3.2, 0.0, 2.91, 5.59], "volume_change_per_unit_strain": 0.92, "lowest_form": {"mean_distance_from_Mn_to_its_6_nearest_Si_Å": [2.29, 2.305, 2.317, 2.328, 2.338], "mean_distance_from_an_empty_site_of_Ni_to_its_neighbours_Å": [2.189, 2.205, 2.221, 2.236, 2.25]}, "saddle": {"mean_distance_from_Mn_to_its_6_nearest_Si_Å": [2.287, 2.291, 2.3, 2.31, 2.32], "mean_distance_from_an_empty_site_of_Ni_to_its_neighbours_less_any_that_has_left_its_site_Å": [2.335, 2.355, 2.373, 2.388, 2.401]}, "barrier_eV": [2.345, 2.381, 2.387, 2.361, 2.309]}, "uniaxial_stress_along_[1 0 0]": {"strain_%": [-1.0, 0.0, 1.0], "stress_GPa": [-1.74, 0.0, 1.46], "volume_change_per_unit_strain": 0.32, "lowest_form": {"mean_distance_from_Mn_to_its_6_nearest_Si_Å": [2.315, 2.317, 2.319], "mean_distance_from_an_empty_site_of_Ni_to_its_neighbours_Å": [2.22, 2.221, 2.223]}, "saddle": {"mean_distance_from_Mn_to_its_6_nearest_Si_Å": [2.298, 2.3, 2.301], "mean_distance_from_an_empty_site_of_Ni_to_its_neighbours_less_any_that_has_left_its_site_Å": [2.367, 2.373, 2.373]}, "barrier_eV": [2.337, 2.387, 2.415]}}, "run_times": ["PBEsol relaxation and search for lower states of the perfect supercell, in the DFT code, 2 runs (96 atoms): 40 to 69 s each on 32 vCPUs (AMD EPYC).", "PBEsol relaxation and search for lower states, in the DFT code, 2 runs (95 atoms): 506 to 619 s each on 32 vCPUs (AMD EPYC).", "PBEsol relaxations and searches for lower states under strain of the perfect supercell, in the DFT code, 3 runs (96 atoms): 86 to 167 s each on 32 vCPUs (AMD EPYC).", "PBEsol relaxations and searches for lower states under strain, in the DFT code, 3 runs (95 atoms): 417 to 1,458 s each on 32 vCPUs (AMD EPYC, Intel Xeon).", "PBEsol saddle search, in the DFT code (95 atoms): 621 s on 32 vCPUs (Intel Xeon).", "PBEsol saddle search and search for lower states, in the DFT code, 2 runs (95 atoms): 545 to 972 s each on 32 vCPUs (Intel Xeon).", "PBEsol saddle searches and searches for lower states under strain, in the DFT code, 3 runs (95 atoms): 1,098 to 5,252 s each on 32 vCPUs (Intel Xeon).", "r²SCAN relaxation and search for lower states of the perfect supercell, in the DFT code (96 atoms): 93 s on 32 vCPUs (AMD EPYC).", "r²SCAN relaxation and search for lower states, in the DFT code (95 atoms): 706 s on 32 vCPUs (Intel Xeon).", "r²SCAN saddle search and search for lower states, in the DFT code (95 atoms): 817 s on 32 vCPUs (AMD EPYC).", "RPBE relaxation and search for lower states of the perfect supercell, in the DFT code (96 atoms): 44 s on 32 vCPUs (AMD EPYC).", "RPBE relaxation and search for lower states, in the DFT code (95 atoms): 205 s on 32 vCPUs (AMD EPYC).", "RPBE saddle search and search for lower states, in the DFT code (95 atoms): 682 s on 32 vCPUs (Intel Xeon).", "PBEsol relaxation and search for lower states, in the DFT code, in which at least one calculation stopped for want of memory (95 atoms): 695 s on 32 vCPUs (AMD EPYC).", "PBEsol saddle search and search for lower states, in the DFT code, in which at least one calculation stopped for want of memory (95 atoms): 1,444 s on 32 vCPUs (Intel Xeon)."]}